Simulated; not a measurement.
{"formula": "CuRhGeS4", "space_group": "Imma", "property": "Bader charges", "method": {"name": "r²SCAN, with Bader's analysis of the density", "program": "our DFT code", "known_error": "In our tests on over 100 crystals, our DFT code's and VASP's mean charges of an element differed by 0.01 e in the median, and by about 0.3 e at most, in perchlorates, where our DFT code's match a calculation with all the electrons."}, "notes": ["Sites are numbered by element in the order of the structure's list, and are given only where an element's atoms differ by 0.05 e or more.", "A Bader charge is not an oxidation state: in a salt it's usually smaller, and in an alloy it also counts how the atoms share the space.", "Our own script averages the atoms' charges, and gives any maximum of the density on a bond between two like atoms of a non-metal or metalloid to those atoms.", "The remaining notes are on the crystal's structure and ground state.", "r²SCAN puts Cu's and Ag's filled d levels too high, so such a compound's gap is typically 0.6 to 1.1 eV too narrow, and can close."], "structure": {"cell": {"a": 6.99, "b": 7.059, "c": 9.795}, "sites": [["Cu", "4e", 0, 0.25, 0.6199], ["Rh", "4a", 0, 0, 0], ["Ge", "4c", 0.25, 0.25, 0.25], ["S", "8h", 0, 0.0109, 0.2413], ["S", "8i", 0.2271, 0.25, 0.0079]], "relaxed_in": "r²SCAN", "starting_structure": "a calculated one from the Alexandria database"}, "values": {"mean_charges_e": {"Cu": 0.59, "Rh": 0.64, "Ge": 1.38, "S": -0.65}, "charges_of_unlike_sites_e": {"S1": -0.71, "S2": -0.59}, "mean_basin_volumes_Å3": {"Cu": 14.0, "Rh": 13.8, "Ge": 10.9, "S": 20.5}}, "ground_state": {"method": "r²SCAN", "program": "our DFT code", "energy_above_hull_meV_per_atom": 0, "magnetic_order": "none"}, "run_times": {"this_property": ["Our DFT code, r²SCAN single point with Bader charges (14 atoms, 180 k-points): 29 s on 4 vCPUs (AMD EPYC)."]}}